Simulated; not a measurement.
{"molecule": "MoCl2(OH)", "what": "The cross section and rate for the ionisation of dichloro(hydroxo)molybdenum by electrons, with its polarisability, in the gas", "formula": "HCl2MoO", "ligands": {"OH": "hydroxo"}, "about": "Each species is calculated as one molecule in vacuum, in its lowest form found. Molecules are chosen to fill series, and some have never been made.", "series": ["The ions of MCl2(OH), in the gas", "The ions of Mo(OH)X2, in the gas", "The ions of MoCl2X, in the gas", "The ions of MoClₙ(OH), in the gas", "The ions of MoCl₃₋ₙ(OH)ₙ, in the gas"], "method": {"structure": "The lowest form found of the neutral, a quartet, from starts that the learned potential OrbMol-v2 proposed. It was relaxed in ωB97X-D3(BJ), in PySCF.", "cross_section": "The binary-encounter-Bethe (BEB) model of Kim and Rudd (Phys. Rev. A 50, 3954), a formula with no fitted constant, on the binding and kinetic energies of Hartree–Fock orbitals from PySCF 2.15.1. Those are in def2-TZVP. The level with the largest share (85%) of the orbital that ωB97X-D3(BJ)'s ion lacks is moved to ωB97M-V's vertical ionisation energy, as is any that lies above that, and the others keep Hartree–Fock's energies, which are often too deep. The rates depend strongly on those levels, so they're rougher than the peak. It's the total over all the ions that a collision gives, but leaves out excitation followed by autoionisation. Orbitals of like energies are listed together. Atoms beyond Ne have that basis uncontracted, and SBKJC core potentials, after Huo and Kim (Chem. Phys. Lett. 319, 576). Ionisation from those cores is left out.", "on_G₀W₀'s_levels": "The same sum, on ωB97X-D3(BJ)'s orbitals in that basis, with their binding energies from PySCF's G₀W₀ (density-fitted, by analytic continuation), and with no level moved. Each estimates a band of the photoelectron spectrum, without spin–orbit coupling, though beyond about 20 eV a real band often breaks up into satellites. Levels that DFT puts deeper than 40 eV only keep DFT's energies, and are marked so. A level's make-up is Löwdin's, in the free atoms' orbitals. Each spin has levels of its own, which only roughly stand for the ion's multiplets.", "dipole_and_polarisability": "ωB97M-V without its VV10 term, in PySCF, with all electrons in x2c-TZVPPall and diffuse functions. The polarisability is the electronic part alone, from the dipole in small static fields."}, "checks_against_measurements": ["On 1 measured peak cross section of a transition metal's compound, BEB on Hartree–Fock's levels is off by 0.30 Å² (2.0%), but that is too few to judge. BEB on G₀W₀'s levels is off by 9.7%.", "The rates, and the cross sections away from the peak, aren't checked.", "On 23 measured first photoelectron bands of transition metals' compounds (mostly closed shells), G₀W₀ is off by a mean of 0.25 eV (2.6%) and at most 0.7 eV, which passes the limit of 5% that was set beforehand. Their deeper levels aren't checked.", "On 16 measured polarisabilities (of hydrides, halides, three metallocenes and OsO4), ωB97M-V is off by a mean of 0.31 Å³ (3.6%), which passes the limit of 6% that was set beforehand, as do its trends. It had no case like this one, so this counts as unchecked."], "vertical_ionisation_energy_eV": {"ωB97M-V": 9.08, "PBE0-D3(BJ)": 8.96, "r²SCAN-D4": 8.69, "B2GP-PLYP-D3(BJ)": 8.83, "CCSD(T)": 8.93}, "Hartree–Fock_orbitals_[binding_eV,kinetic_eV,electrons]": [[11.0, 43.1, 1, "moved to the ionisation energy"], [11.3, 46.9, 1], [11.7, 46.2, 1], [12.5, 24.6, 2], [12.8, 22.5, 2], [13.0, 23.6, 2], [13.5, 36.9, 1], [13.8, 33.8, 2], [14.4, 25.5, 1], [14.8, 38.2, 1], [15.0, 32.1, 1], [15.3, 51.1, 1], [15.4, 44.8, 1], [15.4, 59.1, 1], [16.0, 56.1, 1], [19.4, 53.5, 2], [29.2, 15.8, 4], [36.3, 74.9, 2], [48.3, 51.6, 1], [50.8, 50.0, 2], [55.0, 49.9, 2], [56.3, 49.7, 1], [82.0, 33.2, 1], [86.2, 32.6, 1], [560.3, 794.4, 2]], "BEB_cross_section_Å²": {"10 eV": 0.0628, "12 eV": 0.241, "15 eV": 1.37, "20 eV": 4.21, "30 eV": 8.03, "50 eV": 11.2, "70 eV": 11.9, "100 eV": 11.7, "200 eV": 9.45, "500 eV": 5.62, "1000 eV": 3.42}, "its_peak": {"eV": 77, "Å²": 12.0}, "BEB_rate_coefficient_for_Maxwellian_electrons_m³_per_s": {"kT = 2 eV": {"value": 2.2e-16, "with_the_methods'_highest_and_lowest_ionisation_energies": [2.2e-16, 2.5e-16]}, "kT = 3 eV": {"value": 2e-15, "with_the_methods'_highest_and_lowest_ionisation_energies": [2e-15, 2.1e-15]}, "kT = 5 eV": {"value": 1.4e-14, "with_the_methods'_highest_and_lowest_ionisation_energies": [1.4e-14, 1.5e-14]}, "kT = 10 eV": {"value": 8e-14, "with_the_methods'_highest_and_lowest_ionisation_energies": [8e-14, 8.1e-14]}}, "on_G₀W₀'s_levels": {"G₀W₀_levels_[binding_eV,kinetic_eV,electrons,make-up]": [[9.1, 49.3, 1, "59% Mo 4d, 39% Cl 3p"], [9.2, 55.4, 1, "67% Mo 4d"], [9.6, 45.8, 1, "74% Mo 4d"], [11.8, 26.7, 2, "92% Cl 3p"], [12.0, 23.3, 2, "92% Cl 3p"], [12.2, 25.7, 2, "88% Cl 3p"], [12.5, 26.2, 1, "83% Cl 3p"], [12.5, 39.1, 2, "60% Cl 3p, 36% O 2p"], [12.9, 30.1, 1, "61% Cl 3p, 38% Mo 4d"], [13.4, 26.5, 1, "81% Cl 3p"], [13.6, 57.5, 1, "76% O 2p"], [13.7, 28.9, 1, "72% Cl 3p, 21% Mo 4d"], [13.9, 44.1, 2, "44% O 2p, 28% Cl 3p"], [14.0, 57.1, 1, "69% O 2p, 23% Mo 4d"], [17.7, 55.6, 2, "68% O 2p"], [24.6, 15.9, 4, "91% Cl 3s"], [31.3, 75.7, 2, "74% O 2s"], [44.5, 51.1, 1, "100% Mo 4p", "DFT's"], [46.2, 49.9, 2, "97% Mo 4p", "DFT's"], [48.0, 50.0, 3, "98% Mo 4p", "DFT's"], [73.0, 33.2, 1, "98% Mo 4s", "DFT's"], [74.9, 33.1, 1, "98% Mo 4s", "DFT's"], [524.1, 793.9, 2, "100% O 1s", "DFT's"]], "BEB_cross_section_Å²": {"10 eV": 0.126, "12 eV": 0.516, "15 eV": 2.43, "20 eV": 5.78, "30 eV": 10.1, "50 eV": 13.4, "70 eV": 14.1, "100 eV": 13.7, "200 eV": 10.9, "500 eV": 6.39, "1000 eV": 3.87}, "its_peak": {"eV": 72, "Å²": 14.1}, "BEB_rate_coefficient_for_Maxwellian_electrons_m³_per_s": {"kT = 2 eV": 3.9e-16, "kT = 3 eV": 3.2e-15, "kT = 5 eV": 2e-14, "kT = 10 eV": 1e-13}, "agreement": "Its first level, at 9.05 eV, is 1% below ωB97M-V's vertical ionisation energy without its spin–orbit shift. Its peak is 18% above that on Hartree–Fock's levels, and its rate at kT = 3 eV is 58% above theirs."}, "in_ωB97M-V": {"dipole_moment_D": 2.25, "mean_polarisability_Å³": 10.8}, "atoms_in_ωB97X-D3(BJ)_Å": "Mo 0.000 0.000 0.000; Cl -0.527 1.135 -1.882; Cl 2.134 -0.575 0.472; O -1.324 -0.319 1.266; H -1.540 0.309 1.966", "run_times": ["ωB97X-D3(BJ) relaxations of a neutral species, with its vibrations, and its single points in four functionals and with spin–orbit coupling, and its ions at that structure, its Hartree–Fock orbitals and its dipole in small fields, in PySCF (5 atoms): 1,291 s on 4 vCPUs (AMD EPYC).", "ωB97X-D3(BJ) single points of a neutral and its cation, with the neutral's Hartree–Fock orbitals and G0W0 levels, in PySCF (5 atoms): 52 s on 4 vCPUs (Intel Xeon)."]}